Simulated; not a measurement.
{"formula": "BaZrO3", "space_group": "Pm-3m", "property": "relaxed structure and ground state", "method": {"name": "r²SCAN+D3", "program": "dft", "in_general": "The crystal is relaxed with density functional theory in a plane-wave PAW code, using r²SCAN+D3, with spin. That is r²SCAN, a meta-GGA functional, with the D3(BJ) correction for dispersion forces. DFT starts from a learned potential's guess (PET-MAD or PET-OMat) where that lies near the starting structure, and from the starting structure too where the guess goes far. A few collinear magnetic orders are tried wherever a moment survives, and the relaxation keeps the starting symmetry unless such an order lowers it. All this is at 0 K, for perfectly ordered crystals, without zero-point energy, spin–orbit coupling or a Hubbard U. D3 adds an attraction between pairs of atoms, whose strength goes by their elements and their numbers of neighbours. It is used with Becke–Johnson damping and without its three-body term. D4 has one, but its pair terms differ too, since they depend on charges and have other fitted numbers. In the binding between layers, chains or molecules, that difference outweighed the triples in about half of 38 crystals that we compared. For some elements the pairs' strength can change abruptly with the number of neighbours, which put steps of up to 75 meV per atom in the energies of their measured crystals as we scaled the cells. Such steps turned up with Cr, Mn, Fe, Co, Ni, Ge, Mo, Tc, Ru, Pd, In, Sn, W, Re, Tl and Pb, though seldom with some of them."}, "structure": {"cell": {"a": 4.194}, "sites": [["Ba", "1a", 0, 0, 0], ["Zr", "1b", 0.5, 0.5, 0.5], ["O", "3c", 0, 0.5, 0.5]], "relaxed_in": "r²SCAN+D3", "starting_structure": "a measured one from the Crystallography Open Database", "before_relaxation": {"space_group": "Pm-3m", "cell": {"a": 4.191}, "sites": [["Ba", "1a", 0, 0, 0], ["Zr", "1b", 0.5, 0.5, 0.5], ["O", "3c", 0, 0.5, 0.5]]}}, "values": {"volume_Å3_per_atom": 14.75, "density_g_per_cm3": 6.23, "formation_energy_eV_per_atom": -3.643, "band_gap_eV": 3.75, "least_direct_gap_eV": 3.97, "magnetic_order": "none"}, "measured": ["Measured at an unlisted temperature: a = 4.191 Å (Levin et al., Journal of Solid State Chemistry 175, 170, 2003; COD 1532743). The relaxed volume is 0.2% larger."], "notes_on_the_results": {"notes": ["Relaxed BaZrO₃: space group Pm-3m, 5 atoms in the primitive cell, 14.75 Å³ per atom, 6.23 g/cm³", "Neighbours: Ba has 12 O at 2.97 Å [BaO₁₂ cuboctahedron]. Zr has 6 O at 2.10 Å [ZrO₆ octahedron]. O has 2 Zr at 2.10 Å (180° apart) and 4 Ba at 2.97 Å. The shortest Ba–Zr distance is 3.63 Å.", "Formation energy: −3.643 eV per atom, from bcc Ba (space group Im-3m), ω-Zr (space group P6/mmm; r²SCAN+D3 puts this form 16 meV per atom lower than hcp Zr) and O₂ molecules.", "Magnetism: no moments survive from a start with parallel spins.", "Band gap (r²SCAN+D3): 3.75 eV, indirect, from R to Γ. The least direct gap is 3.97 eV, at Γ."]}, "run_times": {"this_calculation": ["r²SCAN+D3 single point, 2 runs (5 atoms): 11 s (500 k-points) and 14 s (128 k-points, spin-polarised) on 4 vCPUs (Intel Xeon).", "r²SCAN+D3 relaxation (5 atoms, 128 k-points, 4 steps): 18 s on 4 vCPUs (Intel Xeon).", "r²SCAN+D3 single point with band energies, 2 runs (5 atoms, 128 k-points): 2 s (bands at 49 k-points) and 2 s (bands at 4 k-points) on 4 vCPUs (Intel Xeon).", "s-dftd3, D3 dispersion energies at several volumes (5 atoms): 1 s on 4 vCPUs (AMD EPYC).", "Together these used 3.2 vCPU-minutes."]}}